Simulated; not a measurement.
{"formula": "CaTeO3·H2O", "space_group": "P2_1/c", "property": "relaxed structure and formation energy", "method": {"name": "r²SCAN+rVV10", "program": "dft", "known_error": "On layered crystals in our tests, it missed measured formation enthalpies by 0.08 eV per atom and volumes by 1.9% on average. Its competing phases and elements may have used any of our builds. Put on one zero, their energies agreed within 0.13 meV per atom in nine of ten, but about one magnetic run in fifty ended in another state."}, "notes": ["A learned potential took the relaxation's first steps, and DFT finished it. No distortion of lower symmetry was looked for, except any that an order of spins or orbitals brings, so the crystal may be unstable against one.", "The values with spin–orbit coupling rest on a further run, with no atom moved. All the others leave it out.", "The hull is built from a list of measured and predicted phases of these elements, in the same method. Most of those were relaxed by a learned potential and then loosely by DFT, which in a few left the potential's cell as it was.", "The formation energy leaves out zero-point energy, which matters with so much hydrogen.", "A label such as H1 counts that element's sites, in the structure's order.", "The formation energy is relative to fcc Ca, H₂ molecules, trigonal Te and O₂ molecules.", "Our list of phases has no other structure of this formula, so none was compared.", "The gap in r²SCAN+rVV10 is typically 20 to 30% too narrow, by our tests."], "structure": {"cell": {"a": 7.59, "b": 6.755, "c": 8.042, "beta": 107.66}, "sites": [["Ca", "4e", 0.093, 0.1321, 0.3378], ["H", "4e", 0.2991, 0.068, 0.7006], ["H", "4e", 0.4873, 0.0743, 0.6539], ["Te", "4e", 0.2874, 0.6674, 0.5098], ["O", "4e", 0.0602, 0.6996, 0.9501], ["O", "4e", 0.1893, 0.0368, 0.8492], ["O", "4e", 0.2802, 0.5626, 0.723], ["O", "4e", 0.3516, 0.0807, 0.6017]], "relaxed_in": "r²SCAN+rVV10", "before_relaxation": {"source": "a guess, made by putting other elements into another crystal's structure, and relaxing or resizing it with learned potentials", "space_group": "P2_1/c", "cell": {"a": 7.685, "b": 6.836, "c": 8.101, "beta": 107.41}, "sites": [["Ca", "4e", 0.0941, 0.1306, 0.3375], ["H", "4e", 0.3003, 0.068, 0.7008], ["H", "4e", 0.4855, 0.0726, 0.6533], ["Te", "4e", 0.2835, 0.665, 0.5086], ["O", "4e", 0.0596, 0.6992, 0.9504], ["O", "4e", 0.1869, 0.0389, 0.849], ["O", "4e", 0.2789, 0.5614, 0.722], ["O", "4e", 0.3521, 0.0775, 0.6027]]}}, "values": {"formation_energy_eV_per_atom": -1.772, "energy_above_hull_meV_per_atom": 0, "cohesive_energy_eV_per_atom": 4.37, "band_gap_eV": 4.11, "gap_is_direct": true, "least_direct_gap_eV": 4.11, "density_g_per_cm3": 3.95, "volume_Å3_per_atom": 12.28, "magnetic_order": "none", "formation_energy_with_spin_orbit_eV_per_atom": -1.766, "band_gap_with_spin_orbit_eV": 4.09, "least_direct_gap_with_spin_orbit_eV": 4.09, "dimensions_of_bonding": 2, "is_polar": false, "nearest_neighbours_Å": {"H–O": 0.99, "Te–O": 1.87, "Ca–O": 2.32}, "neighbours": {"Ca": "7 O at 2.32 to 2.52 Å", "H1 and H2": "1 O at 0.99 to 1.00 Å, facing 1 O at 1.66 to 1.74 Å (O–H···O 171 to 173°)", "Te": "3 O (2 at 1.87 and 1 at 1.88 Å) [TeO₃ trigonal pyramid]", "O1": "1 Te at 1.87 Å and 3 Ca (1 at 2.38, 1 at 2.46 and 1 at 2.52 Å)", "O2": "1 H at 1.66 Å (bonded to another atom), 1 Te at 1.88 Å and 2 Ca at 2.35 and 2.49 Å", "O3": "1 H at 1.74 Å (bonded to another atom), 1 Te at 1.87 Å and 1 Ca at 2.32 Å", "O4": "2 H at 0.99 and 1.00 Å (106° apart) and 1 Ca at 2.44 Å"}, "shortest_distances_of_other_pairs_Å": {"Ca–Ca": 3.77}, "lowest_mixture_of_other_formulas": [{"formula": "CaTeO3", "space_group": "P4_3", "share_of_atoms": 0.625, "formation_energy_eV_per_atom": -2.183}, {"formula": "H2O", "space_group": "R-3", "share_of_atoms": 0.375, "formation_energy_eV_per_atom": -1.067, "structure_is_from": "the Materials Project"}], "energy_above_that_mixture_meV_per_atom": -8}, "notes_on_the_results": {"notes": ["Through its 7 O, Ca shares edges with 3 Ca and 1 Te, and corners with 2 Ca and 4 Te. Through its 3 O, Te shares an edge with 1 Ca, and corners with 4 Ca.", "The strongest bonds, judged by their lengths, form layers, and the shortest contact between those is H–O at 1.74 Å. Between atoms other than H it is O–O at 2.72 Å.", "The relaxed crystal is itself among the listed phases, one built by analogy with a form of SrH₂TeO₄.", "No moments survive from a start with parallel spins.", "The band gap is direct, at Γ."]}, "run_times": {"relaxation_and_ground_state": ["The learned potential PET-MAD, first guess at the structure, which DFT may not use (32 atoms): 19 s on 4 vCPUs (AMD EPYC).", "r²SCAN+rVV10 single point, 2 runs (32 atoms): 7 s (3×3×3 k-mesh) and 13 s (24 k-points, spin-polarised) on 16 vCPUs (Intel Xeon).", "r²SCAN+rVV10 relaxation, 2 runs (32 atoms): 7 s (96 k-points, 2 steps) and 20 s (24 k-points, 9 steps) on 16 vCPUs.", "r²SCAN+rVV10 single point with band energies, 2 runs (32 atoms, 24 k-points): 11 s (bands at 5 k-points) and 33 s (bands at 84 k-points) on 16 vCPUs (Intel Xeon).", "r²SCAN+rVV10+SOC single point with band energies (32 atoms, 3×3×3 k-mesh, bands at 13 k-points): 43 s on 16 vCPUs (Intel Xeon).", "Together these used 37 vCPU-minutes."]}}